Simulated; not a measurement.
{"formula": "Y2ZrNi9", "space_group": "R-3m", "property": "orbital make-up of the electronic states", "method": {"name": "r²SCAN, with Löwdin's projections of the states", "program": "our DFT code", "known_error": "In our tests on 61 crystals, our DFT code and VASP agreed within 0.05 eV on a centre and 1 point on a share nine times in ten, but another choice of orbitals often changes a share by 10 to 60% of itself, and typically moves a centre by 0.1 eV, or by 0.3 for an early metal's d and 0.7 for a metal's p."}, "notes": ["Our DFT code projects the states on free atoms' orbitals, made orthogonal by Löwdin's method, and our own script averages over energy, so counts and shares are approximate.", "A shell's centre is the mean energy of the middle 80% of its filled states, over all its element's atoms, and its marks are the means around their 10% and 90% points. Its count includes its share of the bonds, so a formally empty shell has one too.", "Energies are from the Fermi level, and states are counted down to −12 eV, or −17 for Y 4d and Zr 4d. A shell may have gaps between its marks, so its centre is a mean and needn't be a level. Weight in a distant band can pull a mark far out, and the centre too.", "Densities of states are of both spins, and are converged to about 5%, except beside narrow peaks and in dips. Those at the Fermi level are averaged over about 0.1 eV, so beside a steep edge they take in its tail.", "The rest of the states lies in shells that aren't named, such as most elements' outer s, or in no orbital, as between the atoms. Most metals' empty p shells aren't projected on, so their neighbours' counts and shares take in part of that weight.", "The d shell of Y is wide enough to take in part of the neighbours' states, so its weight in the filled states and at the Fermi level can be too high."], "caution": "The crystal's structure or ground state is in some doubt; see the notes after the results.", "structure": {"cell": {"a": 4.856, "c": 24.185}, "sites": [["Y", "6c", 0, 0, 0.1373], ["Zr", "3a", 0, 0, 0], ["Ni", "3b", 0, 0, 0.5], ["Ni", "6c", 0, 0, 0.3335], ["Ni", "18h", 0.1662, 0.8338, 0.2529]], "relaxed_in": "r²SCAN", "starting_structure": "a calculated one from the Alexandria database"}, "values": {"filled_shells": {"Y 4d": {"electrons_per_atom": 2.4, "centre_eV": -2.63, "lower_mark_eV": -4.7, "upper_mark_eV": -0.8}, "Zr 4d": {"electrons_per_atom": 3.0, "centre_eV": -2.62, "lower_mark_eV": -4.8, "upper_mark_eV": -0.5}, "Ni 3d": {"electrons_per_atom": 8.8, "centre_eV": -2.05, "lower_mark_eV": -3.6, "upper_mark_eV": -0.7}}, "states_at_the_fermi_level_per_eV_per_atom": 0.9, "mean_states_per_eV_per_atom_in_ranges_from_the_fermi_level": {"−1.5 to 0 eV": 1.75, "−0.3 to 0 eV": 0.87, "0 to 0.3 eV": 0.71, "0 to 1.5 eV": 0.7}, "shares_at_the_fermi_level_percent": {"Ni 3d": 74, "Y 4d": 7, "Zr 4d": 6, "the rest": 13}, "states_at_the_fermi_level_per_eV_per_atom_of_its_element": {"Y 4d": 0.38, "Zr 4d": 0.67, "Ni 3d": 0.89}}, "ground_state": {"method": "r²SCAN", "program": "our DFT code", "energy_above_hull_meV_per_atom": 52, "magnetic_order": "ferromagnetic", "kind_of_order_is_decided_in_this_method": false}, "notes_on_the_results": {"notes": ["Within 1.5 eV of the Fermi level the density of states, per eV and atom and averaged over about 0.1 eV, is highest (3.04) at −1.15 eV. Within 1.5 eV of the Fermi level it is lowest (0.51) at +0.30 eV.", "The remaining notes are on the crystal's structure and ground state.", "The magnetic order is undecided, since the lowest states are too close to rank with confidence. DFT often gives a metal weak moments that the real one lacks, so this one's may not be real."]}, "run_times": {"this_property": ["Our DFT code, r²SCAN single point with density of states (12 atoms, 9×9×9 k-mesh, 16×16×16 k-mesh for the density of states, spin-polarised): 3.0 min on 16 vCPUs (Intel Xeon)."]}}